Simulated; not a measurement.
{"material": "amorphous HfO₂", "defect": "Se in place of O", "method": "These results are calculated by density functional theory, in the hybrid HSE06 unless a key names another functional. The film is modelled by 6 periodic cells, with no surface, which were chosen from 12 for a low energy and a wide gap. First the learned potential PET-MAD-S 1.6 quenched them from the melt at about 70 K/ps, with springs to keep hot anions from pairing. r²SCAN then aged each by keeping whichever of over 100 local disturbances lowered it, and r²SCAN+rVV10 relaxed it to zero stress. Plain r²SCAN then relaxed its atoms once more. Each site is a random O atom of a cell. The film only relaxes about the defect, and isn't melted or annealed with it, so an impurity that was there during growth may be bonded otherwise. Our plane-wave PAW DFT code relaxed each charge at fixed volume and spin, first in r²SCAN (500 eV) from distorted starts and from the neighbouring charges' structures, and then in HSE06 (450 eV) from the best of those, at Γ. Spin–orbit coupling and zero-point motion are left out. Charged cells have Kumagai and Oba's correction, and vertical levels that of Gake et al., both in our own code, with the film's dielectric constants from perturbation theory in r²SCAN, at Γ in one to three of its cells.", "known_error": "In our tests, mostly on vacancies, H and main-group guests in oxides and nitrides, a site's thermodynamic level in HSE06 moved by 0.05 eV in VASP at the same structures (root mean square), by 0.2 in a cell four times as large, and by 0.2 with 60% more starts, which moved a mean of six sites by 0.1. Most hardly moved, and a few by 1 eV or more. Those starts moved HSE06's vertical levels by 0.4 eV, and formation energies in both HSE06 and r²SCAN by 0.2, apart from two sites in Si₃N₄. Where we compared them, HSE06's gaps of such cells lay from about 1.5 eV under measured ones (SiO₂ and AlN) to about 1 over (Nb₂O₅), so whether a level near an edge is in a real film's gap isn't settled.", "check_against_measurements": "In HSE06, eleven vertical levels in amorphous oxides were 0.9 eV from measured absorption, photoemission and detrapping energies (root mean square), which misses our bar of 0.6, though an absorption also has the attraction that these leave out. The error in a change was 1.2 eV, against 2.1 for predicting none. HSE06's thermodynamic levels in two silicate glasses failed against redox potentials in melts: under 80% of pairs were in order, and changes were worse than predicting none. A melt compensates each charge and these cells don't, and the errors follow the defect's charge, by about 1 eV for each unit.", "definitions": "A level is the Fermi level at which two relaxed charges are equal in energy, whatever barrier lies between them. A vertical level keeps the atoms of its first charge, and has no attraction between electron and hole. Each method's edges are its own highest filled and lowest empty levels of the same cell with nothing added. They can be tail states, and they and the film's own traps can lie on the miscoordinated atoms that a fast quench leaves. U is the level at which a charge gains an electron less that at which it loses one. It is given only at sites where every carrier is on or beside the defect, so its mean needn't be the difference of the mean levels. A carrier counts as spread if under about half of it lies in a sphere of 15 atoms' volume. So small a cell can't hold a shallow, hydrogen-like state. A state with no unpaired electron is spin-restricted. Each method has its own state of each charge, which is the lowest that it found, except that one with a spread carrier has to be 0.7 eV lower to count, and one with a carrier trapped elsewhere 0.5 eV. Charges that weren't tried can be lower, as the film itself can trap further carriers. A bond is any contact within 0.45 Å of the covalent radii's sum that no third atom bridges at over 80°. Formation energies have the Fermi level at the method's own valence edge, and exchange atoms with trigonal Se and O₂ molecules. They leave out what the glass itself gained, where undoing the defect shows a gain. An atom's spin or share is that in its Voronoi cell.", "charges_tried": ["+2", "+1", "0", "−1"], "site": "1 of 6", "place_angstrom": [0.39, 12.24, 8.94], "bonds_of_the_O_that_was_there_in_r2scan": "Hf at 2.07, Hf at 2.13, Hf at 2.14 Å", "the_host_cells_atoms_by_number_of_bonds_in_r2scan": {"Hf": {"6": 14, "7": 14, "8": 8}, "O": {"2": 1, "3": 41, "4": 29, "5": 1}}, "structure_before_relaxing_made_from_the_r2scan_host": {"lattice_angstrom": [[10.566, 0.143, -0.157], [0.142, 10.863, -0.103], [-0.16, -0.101, 11.085]], "positions_angstrom": {"Hf1": [2.83, 9.88, 4.2], "Hf2": [1.1, 7.46, 5.82], "Hf3": [1.39, 3.92, 6.67], "Hf4": [3.85, 0.9, 6.82], "Hf5": [7.63, 8.93, 0.02], "Hf6": [0.51, 0.97, 2.54], "Hf7": [5.43, 5.91, 0.82], "Hf8": [6.88, 2.79, 9.57], "Hf9": [0.2, 3.37, 9.79], "Hf10": [7.76, 5.95, 9.0], "Hf11": [4.7, 8.28, 9.58], "Hf12": [6.27, 1.46, 5.02], "Hf13": [2.4, 4.17, 1.29], "Hf14": [4.3, 10.54, 1.34], "Hf15": [9.91, 8.02, 3.05], "Hf16": [9.15, 10.54, 5.29], "Hf17": [3.37, 2.3, 9.87], "Hf18": [4.66, 7.24, 6.59], "Hf19": [7.89, 0.35, 2.36], "Hf20": [9.37, 0.56, 10.02], "Hf21": [6.86, 10.21, 8.13], "Hf22": [10.09, 8.23, 8.78], "Hf23": [8.76, 3.55, 6.16], "Hf24": [6.33, 8.5, 3.11], "Hf25": [0.06, 4.59, 3.46], "Hf26": [2.98, 2.38, 4.25], "Hf27": [1.3, 10.69, 7.79], "Hf28": [5.25, 2.62, 1.64], "Hf29": [8.43, 3.65, 1.19], "Hf30": [0.07, 6.25, 0.44], "Hf31": [7.87, 7.48, 5.91], "Hf32": [2.57, 5.91, 9.0], "Hf33": [5.49, 4.24, 6.86], "Hf34": [1.37, 9.25, 11.39], "Hf35": [6.95, 5.21, 3.91], "Hf36": [3.57, 5.76, 3.68], "O37": [3.37, 9.23, 10.92], "O38": [9.57, 8.49, 5.09], "O39": [4.22, 0.54, 4.81], "O40": [8.63, 4.25, 3.15], "O41": [2.27, 2.12, 6.36], "O42": [9.65, 5.28, 9.69], "O43": [1.65, 5.54, 2.61], "O44": [7.63, 1.1, 8.89], "O45": [7.4, 4.0, 7.93], "O46": [3.64, 5.94, 1.58], "O47": [6.81, 3.52, 5.24], "O48": [5.11, 5.43, 5.17], "O49": [10.19, 3.73, 7.6], "O50": [8.99, 2.66, 10.37], "O51": [10.46, 3.65, 5.08], "O52": [4.62, 2.68, 5.79], "O53": [3.1, 7.26, 5.18], "O54": [4.35, 1.15, 11.2], "O55": [5.33, 8.9, 7.7], "O56": [0.48, 11.11, 0.58], "O57": [2.15, -0.59, 2.12], "O58": [1.9, 2.61, -0.04], "O59": [2.14, 3.74, 8.69], "O60": [1.23, 8.68, 4.12], "O61": [7.28, 10.46, 4.15], "O62": [7.04, 4.73, 10.56], "O63": [3.84, 1.41, 2.5], "O64": [6.16, 7.8, 1.01], "O65": [2.97, 0.69, 8.67], "O66": [1.38, 2.88, 2.81], "O67": [6.01, 9.84, 10.01], "O68": [10.43, 4.32, 0.96], "O69": [8.49, 10.78, 0.35], "O70": [8.93, 7.05, 7.67], "O71": [0.64, 8.7, 7.35], "O72": [0.51, 8.13, 1.46], "O73": [8.61, 9.6, 9.19], "O74": [5.5, 6.5, 3.01], "O75": [8.98, 7.48, 10.52], "O76": [10.68, 6.4, 4.44], "O77": [6.57, 1.85, 3.04], "O78": [4.28, 3.85, 0.23], "O79": [2.4, 4.37, 4.91], "O80": [1.57, 5.08, 10.73], "O81": [3.95, 5.31, 7.51], "O82": [3.97, 3.81, 2.96], "O83": [7.83, 7.12, 3.82], "O84": [8.25, 5.44, 5.61], "O85": [5.99, 8.08, 5.23], "O86": [9.84, 10.76, 3.3], "O87": [0.06, 11.17, 6.43], "O88": [6.11, -0.6, 1.78], "O89": [9.62, 6.34, 2.04], "O90": [6.39, 6.3, 7.3], "O91": [4.21, 6.37, 10.19], "O92": [3.28, 7.69, 8.19], "O93": [6.61, 7.43, 9.67], "O94": [6.91, 2.36, 0.45], "O95": [5.85, 0.65, 6.95], "O96": [9.22, 1.97, 2.02], "O97": [1.09, 7.4, 10.07], "O98": [8.2, 1.56, 5.74], "O99": [6.47, 4.42, 1.95], "O100": [8.0, 9.49, 6.66], "O101": [0.52, 9.84, 9.56], "O102": [8.29, 8.94, 2.13], "O103": [1.32, 5.94, 7.26], "O104": [1.69, 0.76, 4.18], "O105": [2.78, 10.13, 6.31], "O106": [4.37, 9.18, 3.05], "O107": [5.03, 2.86, 8.65], "Se108": [0.39, 12.24, 8.94]}}, "gap_in_hse06_ev": 5.63, "gap_in_r2scan_ev": 4.49, "levels": [{"charges": "+2/+1", "above_valence_edge_in_hse06_ev": 3.24, "below_conduction_edge_in_hse06_ev": 2.39, "above_valence_edge_in_r2scan_ev": 2.34}, {"charges": "+1/0", "above_valence_edge_in_hse06_ev": 2.03, "below_conduction_edge_in_hse06_ev": 3.6, "above_valence_edge_in_r2scan_ev": 1.32}, {"charges": "0/−1", "above_valence_edge_in_hse06_ev": 5.44, "below_conduction_edge_in_hse06_ev": 0.2, "above_valence_edge_in_r2scan_ev": 4.19, "notes_on_hse06": ["Here the spin changes on the atoms beside the Se, and hardly on the Se itself."]}, {"charges": "+2/0", "above_valence_edge_in_hse06_ev": 2.64, "below_conduction_edge_in_hse06_ev": 2.99, "above_valence_edge_in_r2scan_ev": 1.83}], "vertical_levels": [{"from_charge": "+2", "to_charge": "+1", "above_valence_edge_in_hse06_ev": 5.39, "below_conduction_edge_in_hse06_ev": 0.24}, {"from_charge": "+1", "to_charge": "+2", "above_valence_edge_in_hse06_ev": 0.82, "below_conduction_edge_in_hse06_ev": 4.81}, {"from_charge": "+1", "to_charge": "0", "above_valence_edge_in_hse06_ev": 3.42, "below_conduction_edge_in_hse06_ev": 2.21}, {"from_charge": "0", "to_charge": "+1", "above_valence_edge_in_hse06_ev": 0.86, "below_conduction_edge_in_hse06_ev": 4.77}, {"from_charge": "−1", "to_charge": "0", "above_valence_edge_in_hse06_ev": 4.71, "below_conduction_edge_in_hse06_ev": 0.92}], "u_by_charge_in_hse06_ev": {"+1": -1.21, "0": 3.4}, "states_in_hse06": [{"charge": "+2", "unpaired_electrons": 0, "carriers": "on or beside the defect", "lowest_of_the_charges_tried_at_fermi_levels": "below 2.64 eV", "formation_energy_in_r2scan_ev": 1.29, "correction_included_in_hse06_ev": 0.67, "bonds_of_the_added_Se": "O at 1.88, Hf at 2.85, Hf at 2.93, Hf at 2.95 Å", "new_bonds_between_anions": ["O87–Se108 at 1.88 Å"], "unpaired_electrons_tried_in_either_method": [0, 2], "starts": {"HSE06": 1, "r²SCAN": 15}, "largest_force_ev_per_angstrom": 0.03, "relaxed_positions_of_atoms_that_moved_over_0.15_angstrom": {"Hf8": [6.72, 2.77, 9.58], "Hf9": [0.15, 3.7, 9.94], "Hf22": [9.99, 8.2, 8.9], "Hf27": [1.93, 9.77, 7.97], "Hf30": [0.15, 6.38, 0.6], "O42": [9.6, 5.61, 9.81], "O44": [7.52, 1.09, 8.99], "O49": [10.08, 4.02, 7.8], "O71": [0.64, 8.34, 7.42], "O72": [0.69, 8.13, 1.65], "O75": [9.23, 7.87, 10.81], "O81": [4.02, 5.47, 7.56], "O87": [0.31, 10.75, 6.87], "O92": [3.14, 7.96, 8.28], "O93": [6.74, 7.37, 9.74], "O105": [2.99, 9.97, 6.27], "Se108": [0.02, 12.43, 7.66]}}, {"charge": "+1", "unpaired_electrons": 1, "carriers": "on or beside the defect", "formation_energy_in_r2scan_ev": 3.63, "correction_included_in_hse06_ev": 0.27, "bonds_of_the_added_Se": "Hf at 2.76, Hf at 2.78, Hf at 2.79, Hf at 2.88 Å", "atoms_with_most_spin": [{"atom": "Se108", "spin": 0.41}, {"atom": "O49", "spin": 0.3, "from_the_added_atom_angstrom": 2.4, "bonds": "Hf at 2.15, Hf at 2.16, Hf at 2.23 Å"}, {"atom": "O87", "spin": 0.12, "from_the_added_atom_angstrom": 2.5, "bonds": "Hf at 1.92, Hf at 1.94 Å"}], "unpaired_electrons_tried_in_either_method": [1], "starts": {"HSE06": 1, "r²SCAN": 12}, "largest_force_ev_per_angstrom": 0.02, "relaxed_positions_of_atoms_that_moved_over_0.15_angstrom": {"Hf8": [6.72, 2.78, 9.61], "Hf9": [0.13, 3.68, 9.95], "Hf27": [1.51, 10.29, 7.68], "Hf30": [0.14, 6.39, 0.58], "O42": [9.56, 5.56, 9.85], "O44": [7.5, 1.1, 9.02], "O49": [10.09, 4.18, 7.76], "O71": [0.72, 8.45, 7.46], "O72": [0.67, 8.16, 1.6], "O75": [9.2, 7.85, 10.76], "O87": [0.29, 10.73, 6.27], "O105": [2.98, 10.01, 6.29], "Se108": [-0.03, 12.57, 7.92]}}, {"charge": "0", "unpaired_electrons": 0, "lowest_of_the_charges_tried_at_fermi_levels": "above 2.64 eV and below 5.44 eV", "formation_energy_in_r2scan_ev": 4.95, "bonds_of_the_added_Se": "Hf at 2.60, Hf at 2.65, Hf at 2.69, Hf at 2.99, Hf at 3.12 Å", "unpaired_electrons_tried_in_either_method": [0], "starts": {"HSE06": 1, "r²SCAN": 9}, "largest_force_ev_per_angstrom": 0.008, "relaxed_positions_of_atoms_that_moved_over_0.15_angstrom": {"Hf8": [6.72, 2.77, 9.62], "Hf9": [0.1, 3.66, 9.85], "Hf27": [1.45, 10.33, 7.65], "Hf30": [0.13, 6.36, 0.57], "O42": [9.52, 5.52, 9.88], "O44": [7.48, 1.09, 9.03], "O49": [10.1, 4.36, 7.67], "O58": [1.77, 2.64, -0.11], "O71": [0.69, 8.46, 7.46], "O72": [0.65, 8.15, 1.58], "O75": [9.18, 7.81, 10.76], "O87": [0.39, 10.64, 6.08], "O103": [1.48, 5.93, 7.19], "O105": [3.0, 10.02, 6.3], "Se108": [0.01, 12.46, 8.04]}}, {"charge": "−1", "unpaired_electrons": 1, "carriers": "on or beside the defect", "lowest_of_the_charges_tried_at_fermi_levels": "above 5.44 eV", "formation_energy_in_r2scan_ev": 9.13, "correction_included_in_hse06_ev": -0.1, "bonds_of_the_added_Se": "Hf at 2.61, Hf at 2.64, Hf at 2.64, Hf at 2.95, Hf at 3.07 Å", "atoms_with_most_spin": [{"atom": "Hf9", "spin": 0.34, "from_the_added_atom_angstrom": 2.6, "bonds": "O at 2.13, O at 2.19, O at 2.20, O at 2.25, O at 2.27, O at 2.33, O at 2.48, Se at 2.64 Å"}, {"atom": "Hf20", "spin": 0.18, "from_the_added_atom_angstrom": 2.6, "bonds": "O at 2.04, O at 2.11, O at 2.17, O at 2.17, O at 2.20, O at 2.28, Se at 2.64 Å"}], "other_minima": [{"uncorrected_energy_over_this_in_hse06_ev": -0.39, "unpaired_electrons": 1, "carriers": "some trapped elsewhere in the film"}, {"uncorrected_energy_over_this_in_hse06_ev": -0.22, "unpaired_electrons": 1, "carriers": "some trapped elsewhere in the film"}], "unpaired_electrons_tried_in_either_method": [1], "starts": {"HSE06": 4, "r²SCAN": 9}, "largest_force_ev_per_angstrom": 0.014, "relaxed_positions_of_atoms_that_moved_over_0.15_angstrom": {"Hf8": [6.73, 2.79, 9.63], "Hf9": [0.14, 3.59, 9.84], "Hf27": [1.45, 10.35, 7.65], "O42": [9.47, 5.45, 9.91], "O44": [7.46, 1.1, 9.02], "O49": [10.1, 4.36, 7.61], "O50": [8.85, 2.79, 10.34], "O62": [6.84, 4.75, 10.54], "O71": [0.7, 8.46, 7.44], "O72": [0.63, 8.13, 1.56], "O75": [9.16, 7.79, 10.72], "O87": [0.39, 10.63, 6.06], "O103": [1.49, 5.92, 7.16], "O105": [3.0, 10.02, 6.29], "Se108": [-0.01, 12.48, 8.0]}}]}